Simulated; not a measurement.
{"formula": "WMoS4", "space_group": "P-3m1", "property": "a calculation that gave no result", "of": {"calculation": "the study of a defect in DD-RSH-CAM", "settings": {"put": "Re", "on": "Mo"}}, "method": {"name": "the study of a defect in DD-RSH-CAM, for the crystal as relaxed in r²SCAN+rVV10", "program": "VASP 6.6.1"}, "caution": "The crystal's structure or ground state is in some doubt; see the notes after the results.", "structure": {"cell": {"a": 3.172, "c": 24.925}, "sites": [["W", "2d", "1/3", "2/3", 0.1253], ["Mo", "2d", "1/3", "2/3", 0.6247], ["S", "2d", "1/3", "2/3", 0.3128], ["S", "2d", "1/3", "2/3", 0.4377], ["S", "2d", "1/3", "2/3", 0.8121], ["S", "2d", "1/3", "2/3", 0.9374]], "relaxed_in": "r²SCAN+rVV10", "starting_structure": "a calculated one from the Alexandria database"}, "ground_state": {"method": "r²SCAN+rVV10", "program": "our DFT code", "energy_above_hull_meV_per_atom": 0, "magnetic_order": "none"}, "notes_on_the_results": {"notes": ["Not enough of the hybrid's runs finished soundly to give an energy.", "The remaining notes are on the crystal's structure and ground state.", "The crystal's relaxation moved far from the starting structure.", "At its size, the gap in r²SCAN+rVV10 is typically 20 to 40% too narrow, by our tests, and can be under half the real one."]}, "run_times": {"this_calculation": ["Our DFT code, r²SCAN DFPT permittivity and Born charges with their ground state (12 atoms, 144 k-points, further k-points of its own for the field's response): 18 s on 16 vCPUs (AMD EPYC).", "Our DFT code, RPA@r²SCAN dielectric matrix at one q-point with its ground state (12 atoms, 9 k-points, 906 empty bands, 150 eV screening cutoff): 21 s on 16 vCPUs (AMD EPYC).", "Our DFT code, DD-RSH-CAM single point, 2 runs (12 atoms, 144 k-points): 1.9 to 2.2 min each on 16 vCPUs (AMD EPYC).", "Our DFT code, DD-RSH-CAM's screened stand-in single point with band energies (12 atoms, 144 k-points, bands at 1 k-point): 2.5 min on 16 vCPUs (AMD EPYC).", "Our DFT code, r²SCAN single point, 2 runs (12 atoms): 4 s (49 k-points) and 21 s (225 k-points) on 4 vCPUs.", "Our DFT code, r²SCAN single point with band energies (12 atoms, 144 k-points, bands at 122 k-points): 8 s on 16 vCPUs (AMD EPYC).", "Our DFT code, r²SCAN single point with band energies, 3 runs (12 atoms, 144 k-points): from 6 s (bands at 21 k-points) to 20 s (bands at 17 k-points) on 4 vCPUs, summing to 34 s.", "Our DFT code, HSE06 single point with band energies (12 atoms, 144 k-points, bands at 1 k-point): 1.9 min on 16 vCPUs (AMD EPYC).", "Our DFT code, HSE06 single point (12 atoms, 144 k-points): 61 s on 16 vCPUs (AMD EPYC).", "Our DFT code, r²SCAN DFPT Γ-point phonons, permittivity and Born charges with their ground state (12 atoms, 144 k-points, further k-points of its own for the field's response): 44 s on 16 vCPUs (AMD EPYC).", "pydefect, finite-size charge corrections, 25 runs: 2 to 7 s each on 4 vCPUs, summing to 85 s."]}}